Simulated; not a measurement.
{"material": "amorphous Si₅₆Al₃₀P₁₄ oxide", "family": "silicate glasses and oxynitrides", "design": {"base": "Si", "second": "P", "second_percent": 14, "third": "Al", "third_percent": 30, "fourth": null, "fourth_percent": 0, "nitrogen": 0}, "nominal_atomic_percent": {"Al": 10.27, "O": 65.75, "P": 4.79, "Si": 19.18}, "method": "One cell of this glass, which learned potentials quenched from the melt and DFT then relaxed. One cell's values scatter about the glass's. Springs kept the hot anions from pairing. So fast a quench leaves more disorder than a real glass has, and the composition may really crystallise or unmix. VASP then calculated the cells in r²SCAN+rVV10 at one k-point, without spin. A learned potential proposes how the ions follow a strain or a field, and directions in which it slides are pinned. That can leave one cell's modulus a fifth too high. The moduli are Voigt's averages, an upper bound. Neighbours are counted within 1.32 times the cation's usual distance to its three nearest anions, and their means are over the cations. The mean bond length averages each kind of bond's median. The formation energy is from the elements' crystals and molecules, with no correction. The electrons' responses are plain r²SCAN's. The spectrum is of independent electrons on a finer mesh, with the empty bands raised by HSE06's shift. Tauc's line is fitted where α is 30,000 to 200,000 per cm, and no gap is given where it ends well below the cells' lowest transitions. The index is at 633 nm, from ε∞ in a finite field, with that spectrum's dispersion.", "check_against_measurements": {"summary": "Against measurements on dense films and bulk glasses of oxides and oxynitrides, this method's mean error, and its root-mean-square error in a change, were: density 1% low and 5% (45 cases); Young's modulus 18% low and 21% (29 cases); index 1% high and 3% (34 cases); dielectric constant κ 3% low and 37% (76 cases); Tauc gap 13% low and 23% (31 cases, and 1 with no value). Over amorphous materials of all sorts, they were 1% high and 2% for 50 bond lengths, and 1% high and 13% for 53 coordination numbers. No formation energy or thermal conductivity was compared.", "properties": {"density": {"bar": "met", "least_change_taken_as_resolved": "12%"}, "Young's modulus": {"bar": "missed, with an error in a change of 21% (23% among films), against a bar of 11% and 64% for predicting no change", "least_change_taken_as_resolved": "26%"}, "refractive index": {"bar": "missed, with an error in a change of 4.1% among films, against a bar of 3.5% and 19% for predicting no change", "least_change_taken_as_resolved": "7%"}, "dielectric constant κ": {"bar": "missed, with an error in a change of 37% (45% among films), against a bar of 15% and 90% for predicting no change", "least_change_taken_as_resolved": "57%"}, "Tauc gap": {"bar": "missed, with an error in a change of 23%, against a bar of 9% and 39% for predicting no change", "least_change_taken_as_resolved": "26%"}, "mean bond length": {"bar": "missed, with an error in a change of 2.7% among films, against a bar of 2% and 22% for predicting no change", "least_change_taken_as_resolved": "4%"}, "mean coordination number": {"bar": "missed, with an error in a change of 13% (15% among films), against a bar of 10% and 69% for predicting no change", "least_change_taken_as_resolved": "17%"}}}, "atoms_in_the_cell": {"Al": 10, "O": 65, "P": 4, "Si": 20}, "density_g_per_cm3": 2.317, "youngs_modulus_gpa": 60.312, "mean_coordination": 4.0, "mean_bond_length_angstrom": 1.65, "formation_energy_ev_per_atom": -2.938, "static_dielectric_constant": 4.211, "refractive_index": 1.484, "tauc_gap_ev": 7.069, "bulk_modulus_gpa": 38.385, "shear_modulus_gpa": 24.356, "electronic_dielectric_constant": 2.179, "hse06_gap_between_levels_at_gamma_ev": 6.416, "failures": [], "structure_from_the_learned_potential": {"cubic_cell_side_angstrom": 11.254, "positions_angstrom": {"Al": [[1.243, 3.505, 4.446], [4.46, 8.184, 5.975], [7.638, 1.901, 2.486], [3.1, 1.246, 4.018], [7.661, 1.236, 8.565], [3.25, 6.083, 1.246], [7.867, 3.678, 6.844], [6.825, 5.656, 10.724], [3.97, 3.672, 5.96], [9.06, 9.861, 5.035]], "O": [[6.066, 0.116, 5.331], [9.016, 1.239, 7.495], [4.506, 6.029, 2.56], [8.009, 0.751, 10.16], [0.755, 3.163, 0.741], [3.289, 11.033, 3.206], [3.252, 7.379, 6.921], [5.788, 7.062, 5.562], [0.998, 4.575, 2.955], [6.512, 5.236, 1.202], [5.39, 9.384, 0.464], [2.336, 0.922, 10.15], [10.94, 6.949, 3.247], [4.371, 2.093, 5.099], [3.836, 8.827, 4.537], [4.581, 4.063, 7.589], [3.196, 5.164, 9.388], [3.015, 1.45, 7.637], [7.328, 5.165, 6.018], [7.545, 3.03, 8.629], [7.842, 9.929, 6.31], [11.174, 0.927, 2.91], [9.993, 3.426, 10.219], [3.265, 8.793, 1.964], [10.469, 10.21, 7.52], [5.402, 9.454, 6.798], [6.17, 1.903, 3.353], [6.406, 7.577, 2.074], [8.021, 9.107, 0.891], [1.943, 0.953, 5.244], [10.316, 8.727, 5.032], [5.026, 4.718, 5.052], [3.029, 9.689, 10.728], [1.354, 9.092, 3.715], [1.337, 5.626, 7.639], [5.587, 4.807, 9.801], [4.074, 2.82, 9.654], [0.717, 10.138, 9.628], [1.85, 10.379, 7.22], [0.651, 5.203, 10.197], [9.353, 4.25, 7.62], [8.038, 2.614, 0.934], [3.078, 4.319, 1.138], [6.749, 7.359, 10.665], [6.471, 0.184, 7.816], [8.185, 9.898, 3.553], [1.608, 6.581, 1.491], [8.278, 5.243, 9.952], [10.042, 0.258, 5.292], [7.989, 0.309, 1.574], [10.532, 5.263, 1.119], [2.343, 3.939, 5.627], [8.837, 1.95, 3.695], [2.267, 2.554, 3.079], [1.073, 7.07, 5.44], [1.6, 3.206, 8.894], [3.929, 7.191, 0.094], [6.889, 2.54, 5.948], [1.2, 10.981, 0.874], [11.02, 2.743, 4.823], [10.184, 10.052, 1.836], [0.829, 8.094, 7.886], [0.39, 1.264, 7.267], [6.764, 5.716, 3.652], [10.202, 0.991, 0.408]], "P": [[6.19, 5.672, 5.157], [5.994, 6.119, 2.326], [6.451, 10.518, 6.591], [4.41, 4.247, 9.094]], "Si": [[6.632, 8.371, 0.605], [10.274, 0.474, 6.974], [11.04, 0.127, 1.505], [8.872, 4.023, 9.145], [11.034, 4.239, 11.186], [1.88, 3.574, 1.844], [0.655, 9.662, 8.08], [5.987, 1.712, 4.927], [3.879, 8.756, 0.482], [1.844, 0.692, 6.79], [0.327, 5.961, 2.173], [2.936, 9.465, 3.397], [1.818, 10.724, 10.658], [10.287, 1.514, 4.139], [2.712, 2.055, 9.109], [1.619, 4.825, 8.977], [1.684, 7.063, 6.942], [8.607, 1.257, 0.266], [0.311, 8.014, 4.352], [8.58, 10.066, 2.032]]}}, "structure_relaxed_by_dft": {"cubic_cell_side_angstrom": 11.266, "positions_angstrom": {"Al": [[1.243, 3.508, 4.446], [4.468, 8.189, 5.988], [7.636, 1.891, 2.488], [3.108, 1.255, 4.02], [7.668, 1.241, 8.574], [3.251, 6.091, 1.249], [7.863, 3.693, 6.853], [6.814, 5.658, 10.726], [3.969, 3.681, 5.961], [9.078, 9.879, 5.049]], "O": [[6.055, 0.117, 5.353], [9.027, 1.242, 7.51], [4.501, 6.041, 2.565], [8.023, 0.768, 10.172], [0.758, 3.164, 0.738], [3.289, 11.047, 3.217], [3.266, 7.378, 6.943], [5.776, 7.058, 5.543], [0.999, 4.573, 2.954], [6.488, 5.244, 1.192], [5.398, 9.392, 0.466], [2.345, 0.922, 10.161], [10.958, 6.952, 3.259], [4.372, 2.099, 5.111], [3.829, 8.839, 4.558], [4.576, 4.071, 7.59], [3.194, 5.159, 9.398], [3.019, 1.454, 7.642], [7.326, 5.168, 6.007], [7.547, 3.035, 8.634], [7.85, 9.958, 6.309], [11.2, 0.911, 2.926], [10.0, 3.423, 10.228], [3.281, 8.799, 1.973], [10.487, 10.227, 7.526], [5.421, 9.454, 6.801], [6.175, 1.894, 3.365], [6.408, 7.576, 2.073], [8.027, 9.109, 0.906], [1.945, 0.978, 5.244], [10.339, 8.75, 5.036], [5.033, 4.713, 5.05], [3.032, 9.696, 10.745], [1.355, 9.101, 3.704], [1.338, 5.631, 7.646], [5.587, 4.817, 9.788], [4.082, 2.826, 9.656], [0.731, 10.153, 9.632], [1.85, 10.397, 7.212], [0.643, 5.201, 10.205], [9.351, 4.265, 7.63], [8.046, 2.619, 0.946], [3.083, 4.328, 1.136], [6.755, 7.362, 10.68], [6.487, 0.18, 7.824], [8.203, 9.915, 3.565], [1.609, 6.579, 1.496], [8.277, 5.236, 9.979], [10.052, 0.264, 5.305], [8.005, 0.304, 1.576], [10.541, 5.259, 1.126], [2.348, 3.96, 5.617], [8.847, 1.921, 3.685], [2.274, 2.558, 3.081], [1.089, 7.085, 5.446], [1.605, 3.207, 8.905], [3.931, 7.197, 0.097], [6.903, 2.539, 5.961], [1.204, 10.998, 0.874], [11.03, 2.749, 4.817], [10.198, 10.057, 1.836], [0.843, 8.105, 7.893], [0.393, 1.274, 7.276], [6.755, 5.715, 3.644], [10.215, 0.996, 0.424]], "P": [[6.189, 5.673, 5.15], [5.985, 6.124, 2.321], [6.459, 10.528, 6.602], [4.409, 4.251, 9.093]], "Si": [[6.639, 8.378, 0.607], [10.287, 0.481, 6.988], [11.056, 0.124, 1.513], [8.875, 4.026, 9.158], [11.04, 4.236, 11.198], [1.887, 3.576, 1.842], [0.661, 9.673, 8.083], [5.99, 1.713, 4.944], [3.885, 8.764, 0.486], [1.844, 0.702, 6.789], [0.325, 5.962, 2.18], [2.941, 9.475, 3.405], [1.824, 10.736, 10.67], [10.3, 1.511, 4.143], [2.718, 2.054, 9.118], [1.614, 4.828, 8.984], [1.694, 7.067, 6.951], [8.62, 1.264, 0.272], [0.318, 8.025, 4.359], [8.592, 10.074, 2.04]]}}, "run_times": ["melt and quench on the learned potential PET-MAD-S 1.6, 2 runs (102 atoms): 3,946 to 3,976 s each on 4 vCPUs (Intel Xeon).", "r²SCAN+rVV10 relaxation in VASP, 6 runs (97 to 102 atoms): 335 to 932 s each on 16 vCPUs (AMD EPYC, Intel Xeon).", "r²SCAN response to a field in VASP, 4 runs (97 to 102 atoms): 711 to 1,634 s each on 16 vCPUs (AMD EPYC, Intel Xeon).", "r²SCAN+rVV10 force constants in VASP, 4 runs (97 to 102 atoms): 444 to 642 s each on 16 vCPUs (AMD EPYC, Intel Xeon).", "r²SCAN+rVV10 elastic constants in VASP, 6 runs (97 to 102 atoms): 574 to 1,119 s each on 16 vCPUs (AMD EPYC, Intel Xeon).", "HSE06 levels in VASP, 4 runs (97 to 102 atoms): 93 to 120 s each on 16 vCPUs (AMD EPYC).", "r²SCAN optical spectrum in VASP, 4 runs (97 to 102 atoms): 362 to 633 s each on 16 vCPUs (AMD EPYC, Intel Xeon).", "melt and quench on the learned potential PET-MAD-S 1.6 (with VASP's single points, to correct its pressure), 4 runs (97 to 102 atoms): 5,242 to 6,577 s each on 4 vCPUs (AMD EPYC).", "r²SCAN response to a field in VASP (again, by damped steps, as the Born charges had missed their sum rule) (97 atoms): 1,944 s on 16 vCPUs (AMD EPYC)."]}